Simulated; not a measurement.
{"formula": "MgCdSe2", "space_group": "Cm", "property": "refractive index and optical absorption", "method": {"name": "r²SCAN+rVV10 by independent particles, moved to HSE06's gap, without excitons, local fields, phonons or spin–orbit coupling", "program": "dft", "known_error": "In our tests on 54 crystals with direct gaps over 1.2 eV, it missed the refractive index measured below the gap by 3% on average, while Abbe numbers were about a quarter too high, and absorption near the edge was often only half the measured."}, "notes": ["The onsets share the error of HSE06's gap. In our tests on 150 semiconductors to which it gave 1 to 4 eV, HSE06 missed the measured gap by 0.3 eV on average, and was up to about 1 eV too narrow in ionic ones.", "The remaining notes are on the crystal's structure and ground state.", "The gap in r²SCAN+rVV10 is typically 20 to 30% too narrow, by our tests."], "caution": "Some of these results are doubtful; see the notes after them.", "structure": {"cell": {"a": 15.682, "b": 4.265, "c": 7.363, "beta": 117.87}, "sites": [["Mg", "2a", 0, 0, 0], ["Mg", "2a", 0.2528, 0, 0.5879], ["Cd", "2a", 0.5027, 0, 0.5003], ["Cd", "2a", 0.7496, 0, 0.081], ["Se", "2a", 0.0674, 0, 0.392], ["Se", "2a", 0.3123, 0, 0.3175], ["Se", "2a", 0.5588, 0, 0.899], ["Se", "2a", 0.814, 0, 0.8071]], "relaxed_in": "r²SCAN+rVV10", "starting_structure": "a calculated one from the Alexandria database"}, "values": {"refractive_index_at_long_wavelengths": 2.26, "electronic_permittivity": 5.12, "refractive_index_at_589_nm": 2.41, "refractive_index_at_589_nm_by_polarisation": {"at 3° from c": 2.4, "along b": 2.41, "nearly perpendicular to the bc plane": 2.43}, "birefringence_at_long_wavelengths": 0.016, "birefringence_at_589_nm": 0.025, "abbe_number": null, "onset_of_direct_absorption_at_1_per_μm_eV": 2.55, "onset_above_band_gap_eV": 0.04, "onset_of_direct_absorption_at_10_per_μm_eV": 3.7, "direct_absorption_at_589_nm_per_μm": 0, "efficiency_of_an_ideal_solar_cell_0.5_μm_thick_by_direct_absorption_percent": 11.2}, "ground_state": {"method": "r²SCAN+rVV10", "program": "dft", "energy_above_hull_meV_per_atom": 12, "magnetic_order": "none"}, "notes_on_the_results": {"notes": ["Every transition is moved up by 0.46 eV, which makes the least direct gap 2.52 eV, as in HSE06. That is also its band gap.", "The transition across r²SCAN+rVV10's least direct gap, at Γ, is allowed: its Kane energy 2|p|²/m is 7.28 eV, as a mean over polarisations. That is summed over the 2 transitions within about 0.03 eV of the lowest. Another strong transition lies only 0.08 eV higher, and isn't counted.", "Some polarisation reaches 1 per μm at 2.53 eV, and at 2.61 eV all of them do, a spread of 0.08 eV. The first polarisation lies at 52° from a and the last at 24° from c, 90° apart.", "Up to 10 eV, the mean ε₂, smoothed, has peaks of 7.6 at 6.6 eV and 7.4 at 8.0 eV.", "The mean index rises by 0.2050 from 656 to 486 nm, for an Abbe number of 6.9, which doesn't count, since the crystal absorbs at or near those wavelengths.", "Sunlight (AM1.5G) offers 6.0 mA/cm² above the band gap of 2.52 eV, of which a film 500 nm thick on a mirror, with no reflection at its front, absorbs 5.5. With only the radiative loss of a perfect absorber with that gap, a film's efficiency would be 11.2%.", "Spin–orbit coupling, which is left out, narrows the least direct gap by 0.13 eV, and may move the onsets by as much."]}, "run_times": {"this_property": ["HSE06 single point with band energies (8 atoms, 48 k-points, bands at 2 k-points): 27 s on 16 vCPUs (AMD EPYC).", "r²SCAN+rVV10 single point with independent-particle optics, 2 runs (8 atoms, 80 k-points): 44 s (1 k-point for the optics, 15 empty bands) and 12 min (40 empty bands) on 4 vCPUs (AMD EPYC).", "Together these used 59 vCPU-minutes."]}}